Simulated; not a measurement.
{"formula": "Sr2CaIrO6", "space_group": "P2_1/c", "property": "magnetic ordering temperature, exchange couplings and magnons", "method": {"name": "r²SCAN linear response, with a classical Monte Carlo", "program": "The DFT code and UppASD 6.0.2", "known_error": "On insulators it came within a fifth of the measured ordering temperature for 10 of 16 in our first test, but within a quarter for only 3 of 11 in a second, where it gave 0.5 to 5 times the measured one."}, "notes": ["These values belong to the calculated collinear order, which may well not be the real one, and another order would have others.", "The spins are turned slightly, with all the electrons free to relax, and the energy is mapped on E = −Σ J e·e over pairs of unit vectors, so a positive J favours parallel spins.", "The response is on a k-mesh of 96 points, with 212 empty bands and a smearing of 0.05 eV.", "The model leaves out anisotropy, which can hold a collinear order against a small gain.", "The Curie–Weiss temperature is much rougher than an ordering temperature, and can have the wrong sign where couplings compete.", "A coupling's neighbours are the number of such pairs that an atom of its first site has, on average.", "With the same couplings, quantum spins S would have mean-field and Curie–Weiss temperatures (S + 1)/S times as large as these classical ones.", "An element's sites are numbered as they come in the structure.", "The values leave out spin–orbit coupling.", "The remaining notes are on the crystal's structure and ground state.", "The magnetic orders were compared without spin–orbit coupling, which is strong on Ir, and can change which is lowest.", "r²SCAN can choose the wrong magnetic order, or give one to a crystal that really has none."], "caution": "Some of these results are doubtful; see the notes after them.", "structure": {"cell": {"a": 5.751, "b": 5.856, "c": 9.969, "beta": 124.9}, "sites": [["Sr", "4e", 0.2596, 0.0437, 0.7497], ["Ca", "2a", 0, 0, 0], ["Ir", "2d", 0.5, 0, 0.5], ["O", "4e", 0.1931, 0.0232, 0.2716], ["O", "4e", 0.2702, 0.69, 0.0391], ["O", "4e", 0.3585, 0.2313, 0.0445]], "relaxed_in": "r²SCAN", "starting_structure": "a calculated one from the Materials Project"}, "values": {"neel_temperature_K": null, "mean_field_temperature_K": null, "curie_weiss_temperature_K": -222, "model_keeps_the_order": false, "magnon_bandwidth_meV": null, "mean_spins_with_what_they_induce_μB": {"Ir": 2.86}, "chief_couplings": [{"pair": "Ir–Ir", "distance_Å": 5.75, "neighbours": 2, "spins": "parallel", "J_meV": -5.03}, {"pair": "Ir–Ir", "distance_Å": 5.78, "neighbours": 4, "spins": "opposed", "J_meV": -4.96}, {"pair": "Ir–Ir", "distance_Å": 5.8, "neighbours": 4, "spins": "opposed", "J_meV": -3.59}, {"pair": "Ir–Ir", "distance_Å": 5.86, "neighbours": 2, "spins": "parallel", "J_meV": -7.47}, {"pair": "Ir–Ir", "distance_Å": 8.18, "neighbours": 2, "spins": "parallel", "J_meV": 0.36}, {"pair": "Ir–Ir", "distance_Å": 8.21, "neighbours": 4, "spins": "parallel", "J_meV": 0.38}]}, "measured": ["The measured magnetic order is antiferromagnetic, with antiferromagnetic layers stacked antiferromagnetically, by neutron diffraction, at low temperature (quoted by Thompson et al., Physical Review B, 2016).", "The measured Néel temperature is 58 K (quoted by Thompson et al., Physical Review B, 2016).", "A real order can be non-collinear, or repeat over a longer distance than any of the few arrangements that are calculated."], "ground_state": {"method": "r²SCAN", "program": "dft", "energy_above_hull_meV_per_atom": 0, "magnetic_order": "antiferromagnetic"}, "notes_on_the_results": {"notes": ["In this calculation it is an insulator. The moments on O1 (0.16 μB), O2 (0.17 μB) and O3 (0.16 μB) count as induced, and not as spins.", "All of one atom's couplings add up to: Ir +11.6 meV. In such a sum each counts as positive where it favours this order. The model fades them out between 7 and 14 Å, and each sum is of the faded ones, though the chief couplings are given whole. In the model, parallel spins lie 34 meV per spin above this order, with the structure held.", "Cooled in UppASD, the model ends in another collinear order, 7.9 meV per spin below this order. That gain is 57.5% of the cooled state's energy. In that state the Ir–Ir pairs at 5.75 Å that are parallel in this order have a mean cosine of −1.00, and the Ir–Ir pairs at 5.86 Å that are parallel in this order have a mean cosine of −1.00.", "In a classical Monte Carlo (UppASD) the cooled state orders at 56 K, against 106 K in mean field. Since that state isn't the collinear order that was calculated, neither of its temperatures is given as a value. Couplings from small turns may not hold so far from the calculated order, so they suggest only that turning some spins would lower it.", "The remaining notes are on the crystal's structure and ground state.", "Without a U, the gap in r²SCAN of a compound with moments on an open d shell can be several times too narrow."]}, "run_times": {"this_property": ["r²SCAN single point (20 atoms, 60 k-points, spin-polarised, light settings): 11 s on 16 vCPUs (AMD EPYC).", "r²SCAN single point with exchange couplings (20 atoms, 96 k-points, spin-polarised): 9.0 min on 16 vCPUs (Intel Xeon).", "UppASD, classical Heisenberg Monte Carlo temperature scan with the model's ground state (2 spins and 78 couplings per cell, supercells of some thousands of spins): 47 s on 16 vCPUs (AMD EPYC).", "Together these used 2.7 vCPU-hours."]}}